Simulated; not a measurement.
{"formula": "CsCeCdSe3", "space_group": "Cmcm", "property": "a calculation that gave no result", "of": "relaxed structure and ground state", "method": {"name": "r²SCAN-L", "program": "VASP 6.6.1", "in_general": "The crystal is relaxed with density functional theory in VASP, a plane-wave PAW code, using r²SCAN-L, a meta-GGA functional that takes the density's Laplacian in place of the orbitals' kinetic energy, with spin. DFT starts from a learned potential's guess (PET-MAD or PET-OMat) where that lies near the starting structure, and from the starting structure too where the guess goes far. A few collinear magnetic orders are tried wherever a moment survives, and the relaxation keeps the starting symmetry unless such an order lowers it. All this is at 0 K, for perfectly ordered crystals, without zero-point energy, spin–orbit coupling, a Hubbard U or long-range dispersion forces. VASP gives the energies, forces and stresses, and our own optimiser moves the atoms and the cell, with the stress corrected for the finite cutoff. With moments it converges badly in VASP at these settings. In our tests on 16 small magnets a tenth of its runs failed, and only four crystals had a result after four or more hours on 16 CPUs. Four elements that it doesn't take here converged in it to energies that seem too low by over 0.1 eV per atom, and a compound could do the same."}, "notes": ["Its times may leave out other runs that it had begun."], "structure": {"relaxed_in": null, "starting_structure": "a measured one from the Crystallography Open Database", "before_relaxation": {"space_group": "Cmcm", "cell": {"a": 4.388, "b": 15.758, "c": 11.424}, "sites": [["Cs", "4c", 0, 0.2578, 0.25], ["Ce", "4a", 0, 0, 0], ["Cd", "4c", 0, 0.5401, 0.25], ["Se", "4c", 0, 0.9396, 0.25], ["Se", "8f", 0, 0.3764, 0.5535]]}}, "notes_on_the_results": {"notes": ["The electrons did not reach self-consistency."]}, "run_times": {"this_calculation": ["VASP, r²SCAN-L single point, 6 runs (12 atoms, light settings): from 4.7 min (24 k-points) to 73 min (24 k-points, spin-polarised) on 4 vCPUs, summing to 2.2 h.", "VASP, r²SCAN-L single point, 9 runs (spin-polarised): from 9.9 min (24 atoms, 15 k-points, light settings) to 27 min (24 atoms, 24 k-points, light settings) on 16 vCPUs, summing to 2.8 h.", "The learned potential PET-OMat, finite-difference Hessian to precondition DFT's relaxation, 3 runs: from 8 s (12 atoms) to 12 s (24 atoms) on 4 vCPUs, summing to 29 s.", "VASP, r²SCAN-L relaxation (12 atoms, 24 k-points, spin-polarised, 4 steps): 61 min on 16 vCPUs (Intel Xeon).", "VASP, r²SCAN-L relaxation (24 atoms, 40 k-points, spin-polarised, 3 steps): 58 min on 32 vCPUs (AMD EPYC).", "VASP, r²SCAN-L single point, with its SCF unconverged, 6 runs (12 atoms, 80 k-points, spin-polarised): 64 min to 2.2 h each on 16 vCPUs, summing to 9.4 h.", "VASP, r²SCAN-L single point, with its SCF unconverged, 2 runs (12 atoms, 48 k-points, spin-polarised, light settings): 2.1 h each on 4 vCPUs (Intel Xeon).", "VASP, check of an input that wasn't run, unfinished, 4 runs: 2 s each on 16 vCPUs (AMD EPYC), summing to 8 s.", "VASP, check of an input that wasn't run, unfinished: 1 s on 4 vCPUs (Intel Xeon).", "VASP, r²SCAN-L relaxation, with its SCF unconverged, 2 runs (12 atoms, 81 k-points, spin-polarised): 57 min to 2.0 h each on 16 vCPUs (Intel Xeon).", "Together these used 316 vCPU-hours."]}}